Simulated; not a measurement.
{"formula": "Rb2BiPuS4", "space_group": "P2/m", "property": "magnetic ground state among collinear orders", "method": {"name": "r²SCAN+rVV10", "program": "dft", "known_error": "On compounds of Ce, Yb and the actinides in our tests, it told rightly whether a magnet has a net moment or is an antiferromagnet in 29 of 41, and gave moments to 30 of 43 that have no magnetic order."}, "notes": ["The moments are spins alone, and a site's is that within a sphere whose radius is about 0.4 of its atom's shortest bond.", "The values with spin–orbit coupling rest on a further run, with no atom moved and the spins started along c. All the others leave it out. A small change in an actinide's spin doesn't show that the coupling matters little.", "A partly filled 5f shell has several states in r²SCAN, and a calculation can end in one that is up to 0.1 eV per atom above the lowest, with another gap and another ranking of the magnetic orders.", "The moments on plutonium are the spins alone, without the orbital moment, which opposes the spin and is usually as large or larger. The real moments on plutonium, and their order, may be quite different, or they may vanish. With five 5f electrons plutonium's real moment is about 1 μB at most, and with six it is zero, so a larger spin here doesn't mean a larger real moment.", "r²SCAN puts the filled 5f levels of plutonium too high and the empty ones too low, so the real gap may be much wider than r²SCAN's.", "The ground state's two gaps alone don't show whether spin–orbit coupling has inverted the bands.", "With spin–orbit coupling a gap in r²SCAN+rVV10 is usually too narrow, unless the bands are inverted, so it needn't be nearer the real one than the gap without."], "caution": "Some of these results are doubtful; see the notes after them.", "structure": {"cell": {"a": 7.19, "b": 4.166, "c": 7.957, "beta": 107.49}, "sites": [["Rb", "1a", 0, 0, 0], ["Rb", "1e", 0.5, 0.5, 0], ["Bi", "1f", 0, 0.5, 0.5], ["Pu", "1g", 0.5, 0, 0.5], ["S", "2m", 0.2366, 0, 0.7004], ["S", "2n", 0.2709, 0.5, 0.3023]], "relaxed_in": "r²SCAN+rVV10", "starting_structure": "a calculated one from the Alexandria database"}, "values": {"magnetic_order": "antiferromagnetic", "kind_of_order_is_decided_in_this_method": true, "net_moment_μB_per_formula_unit": 0.0, "site_moments_μB": {"Pu": [4.74, -4.74]}, "with_spin_orbit": {"sizes_of_spin_moments_μB": {"Pu": 4.55}}, "without_it_on_the_same_k_points": {"sizes_of_spin_moments_μB": {"Pu": 4.74}}, "list_of_orders": [{"order": "the ground state's order (spins opposed in all of the Pu–Pu pairs at 4.17 Å, all at 7.19 Å and none at 7.96 Å)", "energy_meV_per_magnetic_atom": -2.0}, {"order": "spins opposed in all of the Pu–Pu pairs at 4.17 Å, all at 7.19 Å and all at 7.96 Å", "energy_meV_per_magnetic_atom": -1.8}, {"order": "spins opposed in none of the Pu–Pu pairs at 4.17 Å, all at 7.19 Å and half at 7.96 Å", "energy_meV_per_magnetic_atom": -1.2}, {"order": "spins opposed in none of the Pu–Pu pairs at 4.17 Å, all at 7.19 Å and all at 7.96 Å", "energy_meV_per_magnetic_atom": -1.1}, {"order": "parallel spins", "energy_meV_per_magnetic_atom": 0}]}, "ground_state": {"method": "r²SCAN+rVV10", "program": "dft", "energy_above_hull_meV_per_atom": 0}, "notes_on_the_results": {"notes": ["By their coarse meshes of k-points, the list's energies can be several meV off.", "Spins are opposed in all of the Pu–Pu pairs at 4.17 Å. The spins form alternating (110) layers, 3.6 Å apart.", "This is the lowest state found from ten collinear starts. The list's distances and energies, per Pu, are from rougher runs with fewer k-points, on the structure relaxed from parallel spins. With the full k-points, and relaxed only where that promised a gain, this state lies 1.1 meV per Pu below parallel spins. Relaxing this order promised next to no gain, so its structure is the one to which the parallel start relaxed. The list leaves out further states, from −1.0 up.", "A run with spin–orbit coupling can settle in several states, so it was started both afresh and from the saved density of a run without the coupling. The start from the density gives the values with the coupling, since it ended 26 meV per Pu atom below the fresh start, which had a gap of 0.51 eV. These starts can't rule out a still lower state. Each run that read the density was on the DFT code, and its time includes a repeat of the run that saved it."]}}